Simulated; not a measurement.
{"formula": "Zr6Co7Al16", "space_group": "Fm-3m", "property": "surface energy and work function", "of": {"face": "(1 1 1)", "terminations": ["3 Zr, with 3 Al at 0.22 Å beneath it as cut", "3 Al, with Co4Al2 at 0.82 Å beneath it as cut"]}, "method": {"name": "r²SCAN on a slab", "program": "dft", "known_error": "In our r²SCAN tests on four faces of Fe and Ni, work functions were 0.25 to 1.0 eV too low, and Fe's mean surface energy matched measurement; other magnets' are untested."}, "notes": ["The slab was started in the crystal's magnetic order, and no other was tried at the face.", "The surface stress is rough: in our test on one face of a metal, it went from 0.8 to 1.9 N/m with the mesh and the thickness.", "The moments are sizes, for each element's outermost atoms, however deep those lie. Each is within a sphere whose radius is about 0.4 of its atom's shortest bond, so a change in that bond at the face changes the value by that alone.", "The cut breaks 19.2 Al–Al (2.71 to 2.84 Å), 19.2 Zr–Al (2.86 to 2.97 Å), 11.2 Co–Al (2.45 to 2.65 Å) and 9.6 Zr–Co (3.06 Å) bonds per nm², for the two new faces together.", "The slab's two sides differ, so its energy and stress are their means, and any pair of numbers is in the order of the terminations.", "The slab is bare and stoichiometric. A learned potential (PET-OMat) chose its cut and starting positions, from which r²SCAN relaxed it, with its middle held. A reconstruction may have been missed, and no other thickness was tried.", "The remaining notes are on the crystal's structure and ground state.", "r²SCAN puts the magnetic metals Cr, Fe and Co too low in energy beside many of their compounds, so one that has been made can seem unstable, most of all where that element is among its competing phases.", "r²SCAN can give a metal moments that are too large, or that the real one lacks, and can choose the wrong order."], "structure": {"cell": {"a": 12.005}, "sites": [["Zr", "24e", 0.3009, 0, 0], ["Co", "4a", 0, 0, 0], ["Co", "24d", 0, 0.25, 0.25], ["Al", "32f", 0.1184, 0.1184, 0.1184], ["Al", "32f", 0.3332, 0.3332, 0.3332]], "relaxed_in": "r²SCAN", "starting_structure": "a calculated one from the Materials Project", "slab": {"atoms": 58, "thickness_A": 13.9, "surface_cell": {"a": 8.49, "b": 8.49, "gamma": 120.0}}}, "values": {"mean_surface_energy_J_per_m2": 2.0, "work_function_eV": [3.8, 4.46], "mean_tensile_surface_stress_averaged_over_directions_N_per_m": 2.0, "outer_atoms_move_out_from_slab_middle_A": [{"Zr": -0.13}, {"Al": -0.09}], "moment_within_spheres_of_topmost_atoms_μB": [{"Co": 1.06}, {"Co": {"least": 0.47, "greatest": 1.09}}], "their_moment_within_spheres_in_the_crystal_μB": [{"Co": 0.84}, {"Co": 0.8}]}, "ground_state": {"method": "r²SCAN", "program": "dft", "energy_above_hull_meV_per_atom": 4, "magnetic_order": "ferrimagnetic"}, "run_times": {"this_property": ["The learned potential PET-OMat, first guess at the structure, which DFT may not use (29 atoms): 13 s on 4 vCPUs (Intel Xeon).", "The learned potential PET-OMat, screening and relaxations of candidate slabs, 4 runs: from 59 s (at most 96 atoms, 1 face) to 2.3 min (at most 96 atoms, 4 faces) on 16 vCPUs, summing to 5.9 min.", "r²SCAN relaxation in a fixed cell, 3 runs (spin-polarised, cell with vacuum, 5 steps): from 1.8 min (58 atoms, 25 k-points) to 3.6 min (87 atoms, 15 k-points) on 16 vCPUs (AMD EPYC), summing to 7.8 min.", "r²SCAN single point, 6 runs (spin-polarised): from 95 s (58 atoms, 49 k-points, cell with vacuum) to 4.4 min (87 atoms, 35 k-points, cell with vacuum) on 16 vCPUs (AMD EPYC), summing to 16 min.", "Together these used 8.1 vCPU-hours.", "These runs were for 3 cuts of its faces together."]}}